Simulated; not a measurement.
{"formula": "Sc2TiAlO", "space_group": "P4/mmm", "property": "magnetic moments under pressure", "method": {"name": "r²SCAN, from cells of slightly less and more volume with the shape and atoms relaxed, at 0 K", "program": "dft", "known_error": "In our tests of r²SCAN on three strongly magnetic metals, the net moment's fall with pressure was within 12% of the measured one in two of them, but three times too small in YFe₂, and in 29 crystals whose d ln m/d ln V was 1 or more, another meta-GGA found no magnetic order in half, and typically differed by a factor of two in the rest."}, "notes": ["The remaining notes are on the crystal's structure and ground state.", "r²SCAN can give a metal moments that are too large, or that the real one lacks, and can choose the wrong order."], "values": {"log_moment_slope_with_log_volume": 1.97, "hydrostatic_bulk_modulus_GPa": 114}, "structure": {"cell": {"a": 4.426, "c": 4.058}, "sites": [["Sc", "2e", 0, 0.5, 0.5], ["Ti", "1a", 0, 0, 0], ["Al", "1c", 0.5, 0.5, 0], ["O", "1b", 0, 0, 0.5]], "relaxed_in": "r²SCAN", "starting_structure": "a calculated one from the Alexandria database"}, "ground_state": {"method": "r²SCAN", "program": "dft", "energy_above_hull_meV_per_atom": 78, "magnetic_order": "antiferromagnetic"}, "notes_on_the_results": {"notes": ["With 2% less and more volume (steps of 0.02 in ln V), and the shape and atoms relaxed, in the same magnetic order, the pressure changes by +2.38 and −2.19 GPa, which is a bulk modulus of 114 GPa. Each 1% of volume changes a by 0.38% and c by 0.25%.", "The integral of the spin density's size, which is 0.30 μB per atom, changes by −4.04% when squeezed and by +3.83% when stretched, so d ln m/d ln V is 1.97."]}, "run_times": {"this_property": ["r²SCAN relaxation in a fixed cell, 5 runs (10 atoms, 8×8×8 k-mesh, spin-polarised, 1 step): 14 to 17 s each on 16 vCPUs (Intel Xeon), summing to 81 s."]}}